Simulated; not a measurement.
{"formula": "Sn2P2Se6", "space_group": "P2_1/c", "property": "electric field gradients and quadrupole couplings", "method": {"name": "r²SCAN+rVV10", "program": "dft", "known_error": "In our tests on 74 crystals, 83 quadrupole couplings of various elements lay typically 10% from the measured ones, and within 25% four times in five, though small ones can be far off."}, "notes": ["The gradients are for atoms at rest. Vzz is the tensor's principal value of largest size. A site's number counts its element's sites in the structure's order.", "Spin–orbit coupling is left out, which can move the gradients at and beside Sn. In our tests it moved some heavy elements' by next to nothing, and Bi's in Bi₂Se₃ by over half.", "The remaining notes are on the crystal's structure and ground state.", "The gap in r²SCAN+rVV10 is typically 20 to 30% too narrow, by our tests."], "structure": {"cell": {"a": 6.852, "b": 7.673, "c": 11.909, "beta": 124.36}, "sites": [["Sn", "4e", 0.2482, 0.128, 0.2891], ["P", "4e", 0.1224, 0.6062, 0.0673], ["Se", "4e", 0.1048, 0.1881, 0.9412], ["Se", "4e", 0.2912, 0.6985, 0.9646], ["Se", "4e", 0.3783, 0.0065, 0.7669]], "relaxed_in": "r²SCAN+rVV10", "starting_structure": "a measured one from the Crystallography Open Database"}, "values": {"sites": {"Sn": {"Vzz_1e21_V_per_m2": -6.99, "asymmetry": 0.52}, "P": {"Vzz_1e21_V_per_m2": 0.7, "asymmetry": 0.41, "Vzz_axis": "towards a neighbouring Se"}, "Se1": {"Vzz_1e21_V_per_m2": 41.3, "asymmetry": 0.42}, "Se2": {"Vzz_1e21_V_per_m2": 39.5, "asymmetry": 0.35}, "Se3": {"Vzz_1e21_V_per_m2": 43.2, "asymmetry": 0.44}}}, "ground_state": {"method": "r²SCAN+rVV10", "program": "dft", "energy_above_hull_meV_per_atom": 12, "magnetic_order": "none"}, "notes_on_the_results": {"notes": ["By Löwdin's projections, P's p orbital along the axis of Vzz holds 1.00 electrons, and the two across it 1.02 each on average. These counts move charge from anions to cations, so they compare only between sites with like neighbours, and to about 0.03 electron. In our tests an imbalance of under 0.2 electron followed the gradient poorly."]}, "run_times": {"this_property": ["r²SCAN+rVV10 single point with electric field gradients (20 atoms, 72 k-points): 19 s on 16 vCPUs (AMD EPYC).", "r²SCAN+rVV10 single point (20 atoms, 72 k-points): 24 s on 16 vCPUs (AMD EPYC).", "Together these used 11 vCPU-minutes."]}}